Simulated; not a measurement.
{"material": "amorphous Si₈₆B₁₄ oxide", "family": "silicate glasses and oxynitrides", "design": {"base": "Si", "second": "B", "second_percent": 14, "third": null, "third_percent": 0, "fourth": null, "fourth_percent": 0, "nitrogen": 0}, "nominal_atomic_percent": {"B": 4.78, "O": 65.87, "Si": 29.35}, "method": "One cell of this glass, which learned potentials quenched from the melt and DFT then relaxed. One cell's values scatter about the glass's. Springs kept the hot anions from pairing. So fast a quench leaves more disorder than a real glass has, and the composition may really crystallise or unmix. VASP then calculated the cells in r²SCAN+rVV10 at one k-point, without spin. A cell counts as relaxed if no force is over 0.15 eV/Å. A learned potential proposes how the ions follow a strain or a field, and directions in which it slides are pinned. That can leave one cell's modulus a fifth too high. The moduli are Voigt's averages, an upper bound. Neighbours are counted within 1.32 times the cation's usual distance to its three nearest anions, and their means are over the cations. The mean bond length averages each kind of bond's median. The formation energy is from the elements' crystals and molecules, whose runs had their own cutoff and k-meshes, with no correction. The electrons' responses are plain r²SCAN's. The spectrum is of independent electrons on a finer mesh, with the empty bands raised by HSE06's shift. Tauc's line is fitted where α is 30,000 to 200,000 per cm, and no gap is given where it ends well below the cells' lowest transitions. The index is at 633 nm, from ε∞ in a finite field, with that spectrum's dispersion.", "check_against_measurements": {"summary": "Against measurements on dense films and bulk glasses of oxides and oxynitrides, this method's mean error, and its root-mean-square error in a change, were: density 1% low and 5% (45 cases); Young's modulus 18% low and 21% (29 cases); index 1% high and 3% (34 cases); dielectric constant κ 3% low and 37% (76 cases); Tauc gap 13% low and 23% (31 cases, and 1 with no value). Over amorphous materials of all sorts, they were 1% high and 2% for 50 bond lengths, and 1% high and 13% for 53 coordination numbers. No formation energy or thermal conductivity was compared.", "properties": {"density": {"bar": "met", "least_change_taken_as_resolved": "12%"}, "Young's modulus": {"bar": "missed, with an error in a change of 21% (23% among films), against a bar of 11% and 64% for predicting no change", "least_change_taken_as_resolved": "26%"}, "refractive index": {"bar": "missed, with an error in a change of 4.1% among films, against a bar of 3.5% and 19% for predicting no change", "least_change_taken_as_resolved": "7%"}, "dielectric constant κ": {"bar": "missed, with an error in a change of 37% (45% among films), against a bar of 15% and 90% for predicting no change", "least_change_taken_as_resolved": "57%"}, "Tauc gap": {"bar": "missed, with an error in a change of 23%, against a bar of 9% and 39% for predicting no change", "least_change_taken_as_resolved": "26%"}, "mean bond length": {"bar": "missed, with an error in a change of 2.7% among films, against a bar of 2% and 22% for predicting no change", "least_change_taken_as_resolved": "4%"}, "mean coordination number": {"bar": "missed, with an error in a change of 13% (15% among films), against a bar of 10% and 69% for predicting no change", "least_change_taken_as_resolved": "17%"}}}, "atoms_in_the_cell": {"B": 4, "O": 64, "Si": 29}, "density_g_per_cm3": 2.198, "youngs_modulus_gpa": 65.388, "mean_coordination": 3.879, "mean_bond_length_angstrom": 1.597, "formation_energy_ev_per_atom": -2.921, "static_dielectric_constant": 3.754, "refractive_index": 1.463, "tauc_gap_ev": 8.47, "bulk_modulus_gpa": 40.937, "shear_modulus_gpa": 26.499, "electronic_dielectric_constant": 2.118, "hse06_gap_between_levels_at_gamma_ev": 7.325, "failures": [], "structure_from_the_learned_potential": {"cubic_cell_side_angstrom": 11.251, "positions_angstrom": {"B": [[8.641, 8.149, 9.766], [5.66, 3.053, 7.026], [9.177, 0.203, 8.348], [5.278, 7.107, 6.784]], "O": [[2.79, 3.458, 9.66], [5.581, 1.511, 1.466], [8.008, 9.343, 10.058], [3.69, 11.05, 1.221], [0.187, 8.316, 7.124], [8.977, 2.339, 5.19], [10.083, 10.44, 8.173], [9.589, 3.157, 7.714], [7.225, 4.945, 1.285], [7.396, 7.649, 4.425], [1.407, 9.745, 1.399], [4.78, 3.955, 1.37], [4.865, 6.61, 7.976], [5.068, 6.086, 11.166], [3.019, 7.001, 3.59], [10.271, 1.624, 0.604], [1.559, 5.229, 0.121], [9.164, 9.114, 6.18], [8.703, 7.108, 10.66], [1.363, 0.144, 6.138], [8.315, 5.425, 3.701], [2.482, 5.919, 9.059], [0.501, 3.483, 1.622], [7.032, 2.93, 6.96], [4.995, 3.478, 5.903], [5.35, 6.273, 2.514], [9.066, 3.313, 2.628], [3.829, 8.02, 1.334], [9.958, 7.594, 4.203], [0.043, 1.804, 9.422], [2.862, 4.553, 4.567], [9.268, 7.979, 8.575], [10.824, 1.659, 3.286], [2.813, 2.135, 5.591], [11.137, 10.686, 10.707], [6.069, 8.403, 0.151], [4.175, 2.53, 3.519], [9.021, 0.712, 9.625], [5.061, 8.532, 3.77], [7.615, 10.191, 1.337], [1.04, 5.623, 2.881], [8.567, 0.782, 7.274], [8.592, 9.782, 3.779], [0.372, 4.34, 9.09], [1.463, 1.115, 1.509], [0.765, 2.585, 7.075], [2.222, 10.946, 3.578], [10.153, 10.451, 1.847], [2.05, 9.017, 5.311], [8.623, 7.411, 1.994], [5.786, 8.393, 6.521], [11.084, 10.041, 4.52], [10.724, 8.249, 0.515], [2.833, 1.297, 8.101], [10.395, 5.711, 1.044], [2.707, 7.902, 7.469], [8.341, 0.89, 2.98], [5.0, 2.783, 8.209], [5.264, 6.433, 5.574], [3.804, 8.034, 9.922], [1.366, 6.503, 5.505], [5.879, 10.912, 10.844], [4.163, 1.464, 10.401], [6.576, 3.361, 3.205]], "Si": [[5.626, 5.32, 1.219], [2.246, 11.021, 1.952], [6.922, 9.741, 11.213], [9.608, 7.09, 0.748], [1.936, 1.516, 6.762], [1.785, 4.707, 9.839], [9.754, 9.149, 4.689], [11.167, 9.767, 0.792], [10.014, 8.959, 7.532], [5.282, 2.792, 2.394], [3.714, 2.264, 9.077], [11.093, 3.0, 8.333], [5.925, 7.845, 4.958], [8.522, 2.333, 6.772], [10.435, 0.876, 10.43], [8.666, 10.659, 2.444], [4.806, 0.614, 0.351], [4.661, 7.672, 11.232], [3.457, 7.104, 8.635], [8.58, 7.0, 3.563], [4.29, 7.486, 2.788], [1.38, 10.403, 4.855], [3.733, 3.238, 4.912], [7.8, 4.292, 2.677], [0.117, 1.955, 1.772], [2.035, 5.877, 4.149], [9.275, 2.043, 3.624], [1.55, 7.893, 6.35], [0.584, 5.054, 1.425]]}}, "structure_relaxed_by_dft": {"cubic_cell_side_angstrom": 11.244, "positions_angstrom": {"B": [[8.633, 8.132, 9.756], [5.648, 3.051, 7.028], [9.167, 0.195, 8.352], [5.275, 7.105, 6.784]], "O": [[2.78, 3.461, 9.66], [5.585, 1.514, 1.454], [7.998, 9.327, 10.046], [3.7, 11.034, 1.221], [0.187, 8.308, 7.116], [8.97, 2.333, 5.192], [10.077, 10.426, 8.17], [9.572, 3.155, 7.713], [7.228, 4.94, 1.278], [7.392, 7.638, 4.426], [1.412, 9.731, 1.406], [4.776, 3.962, 1.387], [4.861, 6.606, 7.974], [5.062, 6.085, 11.158], [3.03, 6.993, 3.6], [10.275, 1.621, 0.611], [1.557, 5.237, 0.121], [9.151, 9.106, 6.173], [8.688, 7.093, 10.655], [1.356, 0.138, 6.141], [8.317, 5.421, 3.691], [2.476, 5.921, 9.047], [0.516, 3.483, 1.625], [7.019, 2.917, 6.956], [4.978, 3.48, 5.909], [5.364, 6.285, 2.51], [9.079, 3.314, 2.629], [3.815, 8.015, 1.336], [9.957, 7.597, 4.195], [0.034, 1.804, 9.41], [2.862, 4.544, 4.556], [9.266, 7.964, 8.566], [10.834, 1.656, 3.292], [2.798, 2.131, 5.58], [11.143, 10.679, 10.702], [6.056, 8.406, 0.158], [4.183, 2.512, 3.523], [9.013, 0.697, 9.635], [5.057, 8.543, 3.771], [7.616, 10.19, 1.324], [1.043, 5.631, 2.877], [8.557, 0.778, 7.279], [8.574, 9.775, 3.77], [0.364, 4.346, 9.088], [1.478, 1.112, 1.506], [0.759, 2.589, 7.071], [2.226, 10.94, 3.578], [10.152, 10.44, 1.846], [2.034, 9.005, 5.295], [8.612, 7.414, 1.991], [5.794, 8.395, 6.521], [11.067, 10.053, 4.515], [10.713, 8.239, 0.509], [2.822, 1.301, 8.098], [10.38, 5.7, 1.051], [2.71, 7.899, 7.454], [8.349, 0.895, 2.973], [4.988, 2.792, 8.216], [5.25, 6.438, 5.561], [3.795, 8.036, 9.915], [1.366, 6.487, 5.508], [5.878, 10.911, 10.822], [4.147, 1.464, 10.4], [6.585, 3.351, 3.199]], "Si": [[5.63, 5.321, 1.218], [2.255, 11.009, 1.952], [6.917, 9.738, 11.198], [9.597, 7.08, 0.745], [1.927, 1.515, 6.758], [1.779, 4.714, 9.833], [9.743, 9.153, 4.682], [11.167, 9.754, 0.79], [10.006, 8.948, 7.524], [5.284, 2.786, 2.395], [3.703, 2.266, 9.076], [11.077, 3.006, 8.328], [5.923, 7.851, 4.958], [8.508, 2.327, 6.773], [10.432, 0.874, 10.428], [8.663, 10.655, 2.436], [4.807, 0.613, 0.345], [4.65, 7.67, 11.227], [3.453, 7.104, 8.627], [8.576, 6.998, 3.56], [4.291, 7.488, 2.79], [1.375, 10.4, 4.851], [3.729, 3.228, 4.908], [7.807, 4.285, 2.669], [0.132, 1.956, 1.775], [2.038, 5.87, 4.147], [9.283, 2.043, 3.628], [1.546, 7.883, 6.342], [0.584, 5.054, 1.427]]}}, "run_times": ["melt and quench on the learned potential PET-MAD-S 1.6 (with VASP's single points, to correct its pressure), 4 runs (97 to 100 atoms): 2,689 to 5,242 s each on 4 vCPUs (AMD EPYC, Intel Xeon).", "r²SCAN+rVV10 relaxation in VASP, 6 runs (97 to 102 atoms): 244 to 503 s each on 16 vCPUs (AMD EPYC).", "r²SCAN response to a field in VASP, 4 runs (97 to 102 atoms): 822 to 2,490 s each on 16 vCPUs (AMD EPYC).", "r²SCAN+rVV10 force constants in VASP, 4 runs (97 to 102 atoms): 440 to 667 s each on 16 vCPUs (AMD EPYC).", "r²SCAN+rVV10 elastic constants in VASP, 6 runs (97 to 102 atoms): 660 to 1,147 s each on 16 vCPUs (AMD EPYC, Intel Xeon).", "HSE06 levels in VASP, 4 runs (97 to 102 atoms): 103 to 166 s each on 16 vCPUs (AMD EPYC).", "r²SCAN optical spectrum in VASP, 4 runs (97 to 102 atoms): 359 to 606 s each on 16 vCPUs (AMD EPYC, Intel Xeon).", "melt and quench on the learned potential PET-MAD-S 1.6, 2 runs (102 atoms): 3,012 to 3,127 s each on 4 vCPUs (Intel Xeon).", "r²SCAN response to a field in VASP (again, by damped steps, as the Born charges had missed their sum rule), 3 runs (97 to 102 atoms): 1,709 to 2,538 s each on 16 vCPUs (AMD EPYC)."]}